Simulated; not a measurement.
{"molecule": "GaHF", "what": "The cross section and rate for the ionisation of fluorohydridogallium by electrons, with its polarisability, in the gas", "formula": "HFGa", "about": "Each species is calculated as one molecule in vacuum, in its lowest form found. Molecules are chosen to fill series, and some have never been made.", "series": ["The ions of MHF, in the gas", "The ions of GaFX, in the gas", "The ions of GaHX, in the gas", "The ions of GaHₙF, in the gas", "The ions of GaH₂₋ₙFₙ, in the gas", "The ions of GaHFₙ, in the gas"], "method": {"structure": "The lowest form found of the neutral, a doublet, from starts that the learned potential OrbMol-v2 proposed. It was relaxed in ωB97X-D3(BJ), in PySCF.", "cross_section": "The binary-encounter-Bethe (BEB) model of Kim and Rudd (Phys. Rev. A 50, 3954), a formula with no fitted constant, on the binding and kinetic energies of Hartree–Fock orbitals from PySCF 2.15.1. Those are in def2-TZVP. The level with the largest share (99%) of the orbital that ωB97X-D3(BJ)'s ion lacks is moved to ωB97M-V's vertical ionisation energy, as is any that lies above that, and the others keep Hartree–Fock's energies, which are often too deep. The rates depend strongly on those levels, so they're rougher than the peak. It's the total over all the ions that a collision gives, but leaves out excitation followed by autoionisation. Orbitals of like energies are listed together. Atoms beyond Ne have that basis uncontracted, and SBKJC core potentials, after Huo and Kim (Chem. Phys. Lett. 319, 576). Ionisation from those cores is left out.", "on_G₀W₀'s_levels": "The same sum, on ωB97X-D3(BJ)'s orbitals in that basis, with their binding energies from PySCF's G₀W₀ (density-fitted, by analytic continuation), and with no level moved. Each estimates a band of the photoelectron spectrum, without spin–orbit coupling, though beyond about 20 eV a real band often breaks up into satellites. Levels that DFT puts deeper than 40 eV only keep DFT's energies, and are marked so. A level's make-up is Löwdin's, in the free atoms' orbitals. Each spin has levels of its own, which only roughly stand for the ion's multiplets.", "dipole_and_polarisability": "ωB97M-V without its VV10 term, in PySCF, with all electrons in x2c-TZVPPall and diffuse functions. The polarisability is the electronic part alone, from the dipole in small static fields."}, "checks_against_measurements": ["On 13 measured peak cross sections of main-group molecules (etchants, CO2 and halides of Si, Ga, Ge and Sn), BEB on Hartree–Fock's levels is off by a mean of 1.54 Å² (20.6%), and it misses the limits that were set beforehand (20% in values, 50% in their differences, and 85% of those with the right sign). Its mean signed error is -9.8%, and its largest is 3.71 Å². Its differences between related molecules are 38% off, and 10 of the 11 that are clearly not zero have the right sign. On those 13, BEB on G₀W₀'s levels is off by 22.7%, and misses the limits too. On 7 more (alcohols, oxides of nitrogen and C2H2), which are too few to judge, the two are off by 12.5% and 20.6%, or 16.1% and 19.5% with a rough value for SiMe4.", "The rates, and the cross sections away from the peak, aren't checked.", "On 240 measured photoelectron bands up to 20 eV, of 50 small closed-shell molecules with no metal (matched in order), G₀W₀ is off by a mean of 0.24 eV (1.6%) and at most 1.0 eV, which passes the limit of 3% that was set beforehand. On 58 measured first bands of closed shells, many with heavy atoms, G₀W₀ is off by a mean of 0.15 eV (1.3%) and at most 0.5 eV, which passes the limit of 3% that was set beforehand. Radicals' aren't checked.", "On 16 measured polarisabilities (of hydrides, halides, three metallocenes and OsO4), ωB97M-V is off by a mean of 0.31 Å³ (3.6%), which passes the limit of 6% that was set beforehand, as do its trends. It had no case like this one, so this counts as unchecked."], "vertical_ionisation_energy_eV": {"ωB97M-V": 9.03, "PBE0-D3(BJ)": 9.09, "r²SCAN-D4": 9.19, "B2GP-PLYP-D3(BJ)": 9.04, "CCSD(T)": 9.0}, "Hartree–Fock_orbitals_[binding_eV,kinetic_eV,electrons]": [[9.3, 24.6, 1, "moved to the ionisation energy"], [13.0, 31.4, 1], [14.5, 41.0, 1], [15.9, 82.0, 3], [16.3, 78.9, 1], [17.3, 71.2, 1], [18.0, 64.8, 1], [32.7, 351.1, 10], [41.0, 107.5, 2], [123.9, 166.7, 6], [179.9, 88.6, 2], [713.6, 1013.4, 2]], "BEB_cross_section_Å²": {"10 eV": 0.0963, "12 eV": 0.296, "15 eV": 0.632, "20 eV": 1.45, "30 eV": 2.69, "50 eV": 3.82, "70 eV": 4.21, "100 eV": 4.29, "200 eV": 3.76, "500 eV": 2.51, "1000 eV": 1.64}, "its_peak": {"eV": 91, "Å²": 4.3}, "BEB_rate_coefficient_for_Maxwellian_electrons_m³_per_s": {"kT = 2 eV": {"value": 1.4e-16, "with_the_methods'_highest_and_lowest_ionisation_energies": [1.3e-16, 1.4e-16]}, "kT = 3 eV": {"value": 9.6e-16, "with_the_methods'_highest_and_lowest_ionisation_energies": [9e-16, 9.7e-16]}, "kT = 5 eV": {"value": 5.6e-15, "with_the_methods'_highest_and_lowest_ionisation_energies": [5.4e-15, 5.6e-15]}, "kT = 10 eV": {"value": 2.8e-14, "with_the_methods'_highest_and_lowest_ionisation_energies": [2.7e-14, 2.8e-14]}}, "on_G₀W₀'s_levels": {"G₀W₀_levels_[binding_eV,kinetic_eV,electrons,make-up]": [[9.0, 29.7, 1, "39% Ga 4p, 32% Ga 4s"], [12.7, 51.6, 1, "37% F 2p, 32% H 1s"], [13.5, 67.6, 1, "61% F 2p, 22% H 1s"], [13.9, 82.1, 3, "93% F 2p"], [14.3, 71.1, 1, "75% F 2p"], [15.8, 58.5, 1, "55% F 2p, 29% Ga 4s"], [16.3, 51.1, 1, "45% F 2p, 36% Ga 4s"], [27.4, 352.5, 10, "99% Ga 3d"], [35.1, 107.8, 2, "88% F 2s"], [105.9, 165.6, 6, "100% Ga 3p", "DFT's"], [156.7, 87.9, 2, "100% Ga 3s", "DFT's"], [672.3, 1012.9, 2, "100% F 1s", "DFT's"]], "BEB_cross_section_Å²": {"10 eV": 0.0884, "12 eV": 0.27, "15 eV": 0.66, "20 eV": 1.61, "30 eV": 2.95, "50 eV": 4.26, "70 eV": 4.71, "100 eV": 4.81, "200 eV": 4.26, "500 eV": 2.86, "1000 eV": 1.87}, "its_peak": {"eV": 93, "Å²": 4.82}, "BEB_rate_coefficient_for_Maxwellian_electrons_m³_per_s": {"kT = 2 eV": 1.4e-16, "kT = 3 eV": 1e-15, "kT = 5 eV": 6e-15, "kT = 10 eV": 3.1e-14}, "agreement": "Its first level, at 9.01 eV, is within 1% of ωB97M-V's vertical ionisation energy. Its peak is 12% above that on Hartree–Fock's levels, and its rate at kT = 3 eV is 3% above theirs."}, "in_ωB97M-V": {"dipole_moment_D": 2.39, "mean_polarisability_Å³": 5.05}, "atoms_in_ωB97X-D3(BJ)_Å": "Ga 0.000 0.000 0.000; H -0.308 0.873 1.307; F 1.725 -0.208 -0.343", "run_times": ["ωB97X-D3(BJ) relaxations of a neutral species, with its vibrations, and its single points in four functionals and with spin–orbit coupling, and its ions at that structure, its Hartree–Fock orbitals and its dipole in small fields, in PySCF (3 atoms): 99 s on 4 vCPUs (AMD EPYC).", "ωB97X-D3(BJ) single points of a neutral and its cation, with the neutral's Hartree–Fock orbitals and G0W0 levels, in PySCF (3 atoms): 24 s on 4 vCPUs (AMD EPYC)."]}